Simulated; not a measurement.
{"layers_of": "CO", "formula": "CO", "series": "Only the coverage changes.", "face": "NiSi(111)", "about": "Part of a network of reactions for the thermal atomic layer deposition of NiSi on itself. The slab was cut from the crystal at rev-vdW-DF2's lattice (a = 5.156, b = 3.364, c = 5.600 Å), and is 8.2 Å thick, with its lowest 57% of atoms held and Ni and Si outermost. In rev-vdW-DF2 it had the lowest surface energy, by only 1 to 3%, of 39 endings of 9 low-index faces that aren't polar, each in its smallest cell, at chemical potentials midway between those of the film's equilibria with its two neighbouring solids. In rev-vdW-DF2's tests of this slab with Cl, CO and an adatom, a finer k-mesh than the energies' moved an energy of adsorption by up to 0.01 eV (0.8%), a wider cell (where the site was the same) by 0.009 eV (0.7%), and more held layers by 0.03 eV (2.3%), where the percentages are of those energies' mean size.", "method": "Plane-wave PAW DFT in our DFT code. rev-vdW-DF2 made the structures and vibrations, from starts that learned potentials proposed, and r²SCAN+rVV10, optB88-vdW and RPBE are single points on those structures. optB88-vdW is close kin to rev-vdW-DF2, so their agreement shows little. RPBE has no dispersion, so it binds large fragments too weakly, to the slab and to each other. A star marks what is adsorbed. Energies are electronic, with no zero-point energy unless they say so. PET-MAD ran with D3 dispersion. The slab is Ni42Si48, with its lowest 51 atoms held, in a cell of 1.16 nm² by 25 Å, with a dipole correction. Its k-mesh is 2×2 shifted for structures and 3×3 shifted for energies, which are extrapolated from a Gaussian smearing of 0.2 eV. Each energy had a search for lower electronic states. rev-vdW-DF2's also tested for a magnet, and the other methods have spin only where it found one. Each layer is the lowest that was found with every copy whole and touching the slab, and with no atom of the slab over about 1.8 Å from its site. It has to repeat with the cell, so an order that doesn't fit is missed. Copies may not come within bonding distance, of about 1.25 single bonds, except by metal, Si or B atoms, or as bare P. Nothing here tests a layer against breaking up, or against a compound of the film.", "known_errors": ["Against 9 binding energies of H, O and small molecules on Ru, Rh and Ir, derived from measurements, the mean absolute error was 0.33 eV (29% of the mean size) in rev-vdW-DF2, 0.49 (43%) in r²SCAN+rVV10, 0.33 (29%) in optB88-vdW and 0.29 (25%) in RPBE. In rev-vdW-DF2, all of them were too strong. RPBE's error is mostly that of NH₃ and two alkanes, which it binds too weakly or not at all. In rev-vdW-DF2, 7 differences between them of over 0.2 eV (0.61 on average) were 25% off, and 100% had the right sign. So rev-vdW-DF2 missed our pass mark (0.2 eV and 25%, with differences under 50% off and 85% right in sign). Trends between faces are barely tested. No measured case had a halogen, a precursor or a large ligand, or was on Mo or a compound.", "Against the 7 densest layers seen in vacuum on Ru and Rh, the mean absolute error was 0.10 of a layer (17% of the mean size) in rev-vdW-DF2, 0.14 (23%) in r²SCAN+rVV10, 0.10 (17%) in optB88-vdW and 0.08 (14%) in RPBE. Ours end where one more molecule binds by under 30 kT, partly at assumed temperatures, and Cl's and Br's were 56% and 31% too dense in rev-vdW-DF2, though slow sticking may limit the measured ones. Against 2 measured falls of binding with coverage on Ru, the mean absolute error was 0.18 eV (41% of the mean size) in rev-vdW-DF2, 0.15 (34%) in r²SCAN+rVV10, 0.18 (40%) in optB88-vdW and 0.07 (16%) in RPBE. So rev-vdW-DF2 met our pass mark (20% in the layers, and 0.2 eV and 50% in the falls). No measured case was of a large ligand, or on Mo or a compound.", "For 42 random fragments and faces, a search twice as long from another seed differed by 0.010 eV a copy on average over 216 counts (4% of their mean change with coverage), and 0.24 at worst, where no atom of the slab had moved by over 0.8 Å. Where one had, it was 0.037 eV a copy on average over 69 counts (11% of their mean change with coverage), and 0.23 at worst.", "In 54 random cases with no spin in the narrower cells, VASP's r²SCAN+rVV10 gave the changes in a copy's mean energy with coverage within 0.011 eV of this program's on average (2.4% of their mean size), and 0.05 eV at worst."], "search": "At each count the learned potential PET-MAD began 80 to 96 relaxations, of ordered and random arrangements and of changes to the lowest. Another learned potential also ranked the lowest, with short anneals. DFT relaxed up to 7 of each count, and a lower one may exist.", "reaction": "CO(g) → CO*", "how_to_read": "A further copy's energy is the mean for those added since the row before. Structures have z from the clean slab's highest atom. Only the last listed copy vibrates, with everything else still, and it needn't be a typical one.", "clean_face_in_rev-vdW-DF2": {"sides_Å": [[12.21, 0.0], [-3.64, 9.48]], "repeats_of_its_smallest_cell": 3, "work_function_eV": 4.92, "highest_atoms_Å": "Ni -0.80 9.46 -1.69; Ni 4.48 6.30 -1.69; Ni 9.76 3.14 -1.69; Ni 3.29 2.61 -1.37; Ni 4.93 8.94 -1.37; Ni -2.00 5.78 -1.37; Si 1.27 3.45 -0.60; Si 6.56 0.29 -0.60; Si 8.20 6.61 -0.60; Ni 5.72 2.53 -0.51; Ni 7.36 8.85 -0.51; Ni 0.44 5.69 -0.52; Si 0.93 0.04 -0.30; Si 2.57 6.36 -0.30; Si 7.86 3.20 -0.30; Si 4.21 4.40 -0.20; Si 9.50 1.24 -0.20; Si -1.07 7.57 -0.20; Ni 1.14 8.19 -0.25; Ni 6.43 5.03 -0.25; Ni -0.50 1.86 -0.25; Si 4.20 0.91 0.00; Si 5.84 7.23 0.00; Si -1.08 4.07 0.00"}, "layers": [{"copies": 1, "per_nm²": 0.9, "each_further_copy_eV": {"rev-vdW-DF2": -1.07, "r²SCAN+rVV10": -1.31, "optB88-vdW": -1.01, "RPBE": -0.4, "range": "0.91 eV, 96% of their mean size (0.30 eV without RPBE)", "signs": "agree"}, "in_rev-vdW-DF2": {"copies_by_their_bonds": {"C to 1 Ni and 3 Si; O to 1 Si": 1}, "bonds_to_the_slab_Å": {"C–Ni": "2.09", "C–Si": "1.87 to 2.39", "O–Si": "1.73"}, "mean_bader_charge_e": -2.22, "work_function_eV": 5.08, "largest_move_of_a_slab_atom_Å": 0.34, "the_last_copy's_wavenumbers_cm-1": "258 366 401 553 710 929", "structure_Å": "C 4.53 9.47 0.39; O 4.86 8.37 1.22"}}, {"copies": 4, "per_nm²": 3.5, "each_further_copy_eV": {"rev-vdW-DF2": -1.25, "r²SCAN+rVV10": -1.48, "optB88-vdW": -1.2, "RPBE": -0.7, "range": "0.78 eV, 67% of their mean size (0.28 eV without RPBE)", "signs": "agree"}, "mean_of_all_copies_eV": {"rev-vdW-DF2": -1.21, "r²SCAN+rVV10": -1.44, "optB88-vdW": -1.15, "RPBE": -0.63}, "in_rev-vdW-DF2": {"copies_by_their_bonds": {"C to 1 Ni and 3 Si; O to 1 Si": 3, "C to 1 Ni": 1}, "bonds_to_the_slab_Å": {"C–Ni": "1.79 to 2.14", "C–Si": "1.86 to 2.39", "O–Si": "1.72 to 1.74"}, "to_the_nearest_other_copy_Å": "3.67 to 4.31", "mean_bader_charge_e": -1.7, "work_function_eV": 5.3, "largest_move_of_a_slab_atom_Å": 0.4, "the_last_copy_is_bonded": "C to 1 Ni", "the_last_copy's_wavenumbers_cm-1": "52 57 387 403 404 2042", "structure_Å": "C 2.88 3.17 0.44; O 3.25 2.09 1.28; C -2.39 6.32 0.41; O -2.04 5.26 1.27; C 4.52 9.48 0.41; O 4.84 8.41 1.26; C 1.15 8.30 1.89; O 1.27 8.23 3.02"}}, {"copies": 6, "per_nm²": 5.2, "each_further_copy_eV": {"rev-vdW-DF2": -1.27, "r²SCAN+rVV10": -1.41, "optB88-vdW": -1.24, "RPBE": -0.93, "range": "0.48 eV, 40% of their mean size (0.17 eV without RPBE)", "signs": "agree"}, "mean_of_all_copies_eV": {"rev-vdW-DF2": -1.23, "r²SCAN+rVV10": -1.43, "optB88-vdW": -1.18, "RPBE": -0.73}, "in_rev-vdW-DF2": {"copies_by_their_bonds": {"C to 1 Ni and 3 Si; O to 1 Si": 3, "C to 1 Ni": 3}, "bonds_to_the_slab_Å": {"C–Ni": "1.79 to 2.14", "C–Si": "1.86 to 2.35", "O–Si": "1.72"}, "to_the_nearest_other_copy_Å": "3.68", "mean_bader_charge_e": -1.2, "work_function_eV": 5.24, "largest_move_of_a_slab_atom_Å": 0.42, "the_last_copy_is_bonded": "C to 1 Ni", "the_last_copy's_wavenumbers_cm-1": "51 56 385 401 402 2039", "structure_Å": "C 2.89 3.19 0.44; O 3.24 2.10 1.28; C 4.53 9.51 0.44; O 4.88 8.43 1.28; C -2.39 6.35 0.44; O -2.04 5.27 1.28; C 1.15 8.31 1.91; O 1.26 8.23 3.05; C 6.43 5.14 1.91; O 6.54 5.07 3.05; C -0.50 1.98 1.91; O -0.39 1.91 3.05"}}, {"copies": 8, "per_nm²": 6.9, "each_further_copy_eV": {"rev-vdW-DF2": -0.61, "r²SCAN+rVV10": -0.63, "optB88-vdW": -0.57, "RPBE": -0.19, "range": "0.44 eV, 88% of their mean size (0.06 eV without RPBE)", "signs": "agree"}, "mean_of_all_copies_eV": {"rev-vdW-DF2": -1.08, "r²SCAN+rVV10": -1.23, "optB88-vdW": -1.03, "RPBE": -0.59}, "in_rev-vdW-DF2": {"copies_by_their_bonds": {"C to 1 Ni": 4, "C to 2 Si": 2, "C to 1 Ni and 3 Si; O to 1 Si": 2}, "bonds_to_the_slab_Å": {"C–Ni": "1.78 to 2.13", "C–Si": "1.86 to 2.33", "O–Si": "1.72"}, "to_the_nearest_other_copy_Å": "3.08 to 3.43", "mean_bader_charge_e": -0.87, "work_function_eV": 5.55, "largest_move_of_a_slab_atom_Å": 0.79, "the_last_copy_is_bonded": "C to 1 Ni", "the_last_copy's_wavenumbers_cm-1": "55 65 381 402 408 2047", "structure_Å": "C -2.16 8.42 1.00; O -2.33 8.37 2.18; C 9.35 4.21 1.33; O 9.08 4.27 2.49; C 4.53 9.57 0.35; O 4.88 8.52 1.24; C 2.87 3.20 0.39; O 3.21 2.11 1.25; C 6.35 2.37 1.31; O 6.49 2.22 2.44; C 6.20 5.44 1.87; O 6.11 5.52 3.01; C 1.16 8.40 1.85; O 1.27 8.36 2.99; C -0.53 1.87 1.82; O -0.47 1.78 2.96"}}, {"copies": 10, "per_nm²": 8.6, "each_further_copy_eV": {"rev-vdW-DF2": -0.53, "r²SCAN+rVV10": -0.59, "optB88-vdW": -0.53, "RPBE": 0.04, "range": "0.63 eV, 149% of their mean size (0.06 eV without RPBE)", "signs": "differ, but only by RPBE's"}, "mean_of_all_copies_eV": {"rev-vdW-DF2": -0.97, "r²SCAN+rVV10": -1.1, "optB88-vdW": -0.93, "RPBE": -0.47}, "in_rev-vdW-DF2": {"copies_by_their_bonds": {"C to 1 Ni": 6, "C to 2 Si": 2, "C to 1 Ni and 3 Si; O to 1 Si": 2}, "bonds_to_the_slab_Å": {"C–Ni": "1.78 to 2.12", "C–Si": "1.86 to 2.32", "O–Si": "1.71 to 1.72"}, "to_the_nearest_other_copy_Å": "2.77 to 3.15", "mean_bader_charge_e": -0.75, "work_function_eV": 5.61, "largest_move_of_a_slab_atom_Å": 0.74, "the_last_copy_is_bonded": "C to 1 Ni", "the_last_copy's_wavenumbers_cm-1": "83 105 382 395 429 1999", "structure_Å": "C 6.14 5.49 1.87; O 6.03 5.54 3.01; C -0.45 2.11 1.81; O -0.29 2.15 2.95; C 0.23 5.63 1.98; O 0.34 5.53 3.12; C -2.02 8.70 1.06; O -1.98 8.73 2.25; C 4.41 9.63 0.32; O 4.61 8.58 1.26; C 7.38 8.60 1.41; O 7.41 8.45 2.55; C 2.78 3.25 0.37; O 3.08 2.15 1.24; C 1.28 8.60 1.83; O 1.51 8.64 2.95; C 9.10 4.12 1.34; O 8.79 4.18 2.48; C 6.19 2.39 1.32; O 6.35 2.22 2.45"}}, {"copies": 12, "per_nm²": 10.4, "each_further_copy_eV": {"rev-vdW-DF2": -0.32, "r²SCAN+rVV10": -0.21, "optB88-vdW": -0.33, "RPBE": 0.16, "range": "0.49 eV, 192% of their mean size (0.12 eV without RPBE)", "signs": "differ, but only by RPBE's"}, "mean_of_all_copies_eV": {"rev-vdW-DF2": -0.86, "r²SCAN+rVV10": -0.95, "optB88-vdW": -0.83, "RPBE": -0.36}, "in_rev-vdW-DF2": {"copies_by_their_bonds": {"C to 2 Si": 6, "C to 1 Ni": 6}, "bonds_to_the_slab_Å": {"C–Ni": "1.80", "C–Si": "1.92 to 2.20"}, "to_the_nearest_other_copy_Å": "2.72 to 2.99", "mean_bader_charge_e": -0.51, "work_function_eV": 5.92, "largest_move_of_a_slab_atom_Å": 0.44, "the_last_copy_is_bonded": "C to 2 Si", "the_last_copy's_wavenumbers_cm-1": "93 157 315 391 463 1776", "structure_Å": "C -2.12 8.23 1.01; O -2.27 7.99 2.17; C 5.57 2.50 1.60; O 5.46 2.44 2.75; C 1.06 8.61 1.76; O 0.99 8.72 2.90; C -0.59 2.29 1.76; O -0.65 2.40 2.90; C 3.16 5.07 1.01; O 3.01 4.83 2.17; C 7.21 8.82 1.60; O 7.10 8.76 2.75; C 0.28 5.66 1.60; O 0.18 5.60 2.74; C 6.34 5.45 1.76; O 6.27 5.56 2.90; C 8.44 1.91 1.01; O 8.30 1.67 2.17; C 9.40 4.44 1.32; O 9.16 4.72 2.44; C 4.12 7.60 1.32; O 3.88 7.88 2.44; C 2.48 1.27 1.32; O 2.24 1.56 2.44"}}, {"copies": 13, "per_nm²": 11.2, "each_further_copy_eV": {"rev-vdW-DF2": 0.42, "r²SCAN+rVV10": 0.35, "optB88-vdW": 0.43, "RPBE": 1.29, "range": "0.94 eV, 151% of their mean size (0.08 eV without RPBE)", "signs": "agree"}, "mean_of_all_copies_eV": {"rev-vdW-DF2": -0.76, "r²SCAN+rVV10": -0.85, "optB88-vdW": -0.73, "RPBE": -0.23}, "in_rev-vdW-DF2": {"copies_by_their_bonds": {"C to 1 Ni": 6, "C to 2 Si": 5, "C to 1 Si": 2}, "bonds_to_the_slab_Å": {"C–Ni": "1.80 to 1.81", "C–Si": "1.88 to 2.21"}, "to_the_nearest_other_copy_Å": "2.64 to 2.98", "mean_bader_charge_e": -0.52, "work_function_eV": 5.88, "largest_move_of_a_slab_atom_Å": 0.52, "the_last_copy_is_bonded": "C to 1 Ni", "the_last_copy's_wavenumbers_cm-1": "91 110 368 395 411 2038", "structure_Å": "C -2.01 8.63 1.05; O -2.02 8.62 2.25; C 3.07 5.04 0.99; O 2.91 4.81 2.15; C 4.06 7.48 1.32; O 3.82 7.65 2.46; C 5.71 2.49 1.51; O 5.62 2.40 2.65; C 8.61 6.42 1.46; O 8.78 6.41 2.60; C -0.53 2.23 1.76; O -0.49 2.33 2.90; C 6.09 5.34 1.76; O 5.96 5.39 2.90; C 7.15 8.89 1.57; O 7.05 8.86 2.71; C -3.04 3.85 1.29; O -3.29 3.61 2.43; C 2.75 1.56 1.36; O 2.46 1.91 2.43; C 0.19 5.66 1.73; O 0.09 5.63 2.87; C 8.00 0.97 0.79; O 8.02 0.88 1.99; C 1.09 8.62 1.80; O 1.05 8.75 2.94"}}, {"copies": 14, "per_nm²": 12.1, "mean_of_all_copies_eV": {"rev-vdW-DF2": -0.57, "r²SCAN+rVV10": -0.67, "optB88-vdW": -0.55, "RPBE": -0.02}, "in_rev-vdW-DF2": {"copies_by_their_bonds": {"C to 1 Ni": 5, "C to 1 Si": 3, "C to 2 Si": 3, "C to 1 Ni and 1 Si": 2, "C to 1 Ni and 3 Si; O to 1 Si": 1}, "bonds_to_the_slab_Å": {"C–Ni": "1.78 to 2.16", "C–Si": "1.84 to 2.37", "O–Si": "1.73"}, "to_the_nearest_other_copy_Å": "2.38 to 2.98", "mean_bader_charge_e": -0.6, "work_function_eV": 5.74, "largest_move_of_a_slab_atom_Å": 1.2, "the_last_copy_is_bonded": "C to 1 Ni and 3 Si; O to 1 Si", "the_last_copy's_wavenumbers_cm-1": "267 358 402 567 842 962", "structure_Å": "C 2.12 6.68 2.26; O 2.34 6.72 3.37; C 2.13 3.72 1.54; O 2.33 3.69 2.67; C 5.41 2.41 1.89; O 5.45 2.32 3.03; C 6.38 5.22 1.76; O 6.28 5.29 2.90; C 1.92 0.96 1.27; O 1.62 0.83 2.42; C -0.36 5.52 2.00; O -0.44 5.59 3.15; C 6.78 8.38 1.29; O 6.92 8.58 2.44; C 8.64 2.06 1.00; O 8.46 2.03 2.18; C 0.71 8.93 1.74; O 0.61 9.06 2.89; C 11.48 2.42 1.84; O 11.38 2.37 2.98; C 9.27 4.72 1.73; O 8.99 4.74 2.84; C 3.85 9.26 0.34; O 3.88 9.14 1.54; C -2.67 7.48 0.85; O -2.73 7.59 2.04; C 3.50 6.03 0.21; O 4.25 6.66 1.21"}}], "denser_layers": "With 16 copies DFT's relaxations left no such layer: two copies came within bonding distance (6 starts). Beyond 12 in the cell further copies are unbound against CO(g) in every method, so those rows are forced packings. A real layer may saturate well before that, or take up more by rebuilding the face further.", "lower_structures": ["In rev-vdW-DF2, with 14 in the cell, a start in which two copies came within bonding distance ended 1.63 eV a cell lower, so that layer is at best metastable."], "whether_the_methods_agree_on_further_copies": {"margin_eV": 0.05, "on_each_member's_sign": {"agree": 5, "disagree": 1, "too_close_to_tell": 1}, "on_each_pair's_order": {"agree": 19, "disagree": 1, "too_close_to_tell": 1}}, "doubts": ["Some of these results are doubtful; see the notes after them."], "notes_on_the_results": {"doubts": ["With 14 in the cell, atoms of the slab move by up to 1.2 Å, which the listed structures don't show. So those energies include a lifting of atoms or a rebuilding of the face, which wasn't searched for itself. They can lie several eV a cell above the lowest, so no further copy's energy is listed between such a row and the next."]}, "run_times": ["a search for a fragment's layers with the learned potential PET-MAD (132 atoms): 4,384 s on 16 vCPUs (AMD EPYC).", "anneals by molecular dynamics, and relaxations with a learned potential, and not DFT, 10 runs (92 to 126 atoms): 77 to 162 s each on one shared H100.", "relaxations with a learned potential, and not DFT, 10 runs (92 to 126 atoms): 1 to 5 s each on one shared H100.", "rev-vdW-DF2 relaxation of a slab in our DFT code, 46 runs (90 to 126 atoms): 40 to 1,338 s each on 16 vCPUs (AMD EPYC).", "rev-vdW-DF2 single point on a slab in our DFT code, with a search for lower electronic states, 10 runs (90 to 118 atoms): 27 to 475 s each on 16 vCPUs (AMD EPYC).", "r²SCAN+rVV10 single point on a slab in our DFT code, with a search for lower electronic states, 9 runs (90 to 118 atoms): 126 to 287 s each on 16 vCPUs (AMD EPYC).", "optB88-vdW single point on a slab in our DFT code, with a search for lower electronic states, 9 runs (90 to 118 atoms): 44 to 87 s each on 16 vCPUs (AMD EPYC).", "RPBE single point on a slab in our DFT code, with a search for lower electronic states, 9 runs (90 to 118 atoms): 29 to 72 s each on 16 vCPUs (AMD EPYC).", "rev-vdW-DF2 force constants of an adsorbate by finite differences in our DFT code, 8 runs (92 to 118 atoms): 220 to 305 s each on 16 vCPUs (AMD EPYC)."]}